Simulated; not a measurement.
{"formula": "LaIr5Si2", "space_group": "Immm", "property": "relaxed structure and formation energy", "method": {"name": "r²SCAN", "program": "our DFT code", "known_error": "On alloys and other crystals with few anions or none in our tests, it missed measured formation enthalpies by 0.05 eV per atom and volumes by 1.5% on average. Its competing phases and elements may have used any of our builds. Put on one zero, their energies agreed within 0.13 meV per atom in nine of ten, but about one magnetic run in fifty ended in another state."}, "notes": ["A learned potential took the relaxation's first steps, and DFT finished it. No distortion of lower symmetry was looked for, except any that an order of spins or orbitals brings, so the crystal may be unstable against one.", "The values with spin–orbit coupling rest on a further run, with no atom moved. All the others leave it out. In our tests on six compounds, our DFT code and VASP differed by 0.01 eV per atom on average in the coupling's effect on the formation energy.", "The hull is built from a list of measured and predicted phases of these elements, in the same method. Most of those were relaxed by a learned potential and then loosely by DFT, which in a few left the potential's cell as it was.", "In our tests the cohesive energies of 22 transition metals missed by 0.4 eV per atom on average, and a compound carries its elements' errors in proportion.", "The states at the Fermi level are averaged over about 0.1 eV.", "A label such as Ir1 counts that element's sites, in the structure's order.", "The formation energy is relative to double hcp La, fcc Ir and diamond Si.", "Our list of phases has no other structure of this formula, so none was compared."], "structure": {"cell": {"a": 3.908, "b": 6.881, "c": 9.669}, "sites": [["La", "2a", 0, 0, 0], ["Ir", "2d", 0.5, 0, 0.5], ["Ir", "8l", 0, 0.1978, 0.3526], ["Si", "4j", 0.5, 0, 0.2593]], "relaxed_in": "r²SCAN", "before_relaxation": {"source": "a calculated one from the Alexandria database", "space_group": "Immm", "cell": {"a": 3.931, "b": 6.929, "c": 9.71}, "sites": [["La", "2a", 0, 0, 0], ["Ir", "2d", 0.5, 0, 0.5], ["Ir", "8l", 0, 0.1982, 0.3536], ["Si", "4j", 0.5, 0, 0.2582]]}}, "values": {"formation_energy_eV_per_atom": -0.733, "energy_above_hull_meV_per_atom": 52, "cohesive_energy_eV_per_atom": 6.84, "band_gap_eV": 0.0, "states_at_fermi_level_per_eV_per_atom": 0.66, "unenhanced_sommerfeld_coefficient_mJ_per_K2_per_mol_of_atoms": 1.56, "density_g_per_cm3": 14.77, "volume_Å3_per_atom": 16.25, "magnetic_order": "none", "formation_energy_with_spin_orbit_eV_per_atom": -0.72, "band_gap_with_spin_orbit_eV": 0.0, "states_at_fermi_level_with_spin_orbit_per_eV_per_atom": 0.67, "dimensions_of_bonding": 3, "is_polar": false, "nearest_neighbours_Å": {"Ir–Si": 2.33, "La–Si": 3.18}, "neighbours": {"La": "4 Si at 3.18 Å, 14 Ir (8 at 3.19, 2 at 3.44 and 4 at 3.67 Å) and 2 La at 3.91 Å", "Ir1": "2 Si at 2.33 Å (180° apart), 8 Ir at 2.77 Å and 2 La at 3.44 Å", "Ir2": "3 Si (1 at 2.34 and 2 at 2.55 Å), 6 Ir at 2.72 to 2.88 Å and 2 La at 3.19 Å", "Si": "7 Ir (1 at 2.33, 2 at 2.34 and 4 at 2.55 Å) and 2 La at 3.18 Å"}, "shortest_distances_of_other_pairs_Å": {"Si–Si": 3.91}, "lowest_mixture_of_other_formulas": [{"formula": "La5Ir19Si12", "space_group": "P-62m", "share_of_atoms": 0.75, "formation_energy_eV_per_atom": -0.983, "structure_is_by_analogy": true}, {"formula": "Ir", "share_of_atoms": 0.188}, {"formula": "LaIr2", "space_group": "Fd-3m", "share_of_atoms": 0.062, "formation_energy_eV_per_atom": -0.781, "structure_is_from": "the Materials Project"}], "energy_above_that_mixture_meV_per_atom": 52}, "notes_on_the_results": {"notes": ["The relaxed crystal is itself among the listed phases, one from Alexandria.", "No lower state came from starting with parallel or opposed spins."]}, "run_times": {"relaxation_and_ground_state": ["The learned potential PET-MAD, first guess at the structure, which DFT may not use (8 atoms): 21 s on 4 vCPUs (AMD EPYC).", "Our DFT code, r²SCAN single point, 9 runs (8 atoms): from 5 s (72 k-points, spin-polarised) to 26 s (288 k-points, spin-polarised, light settings) on 4 vCPUs, summing to 2.2 min.", "Our DFT code, r²SCAN single point, 2 runs (spin-polarised, light settings): 5 s (8 atoms, 288 k-points) and 6 s (16 atoms, 144 k-points) on 16 vCPUs (AMD EPYC).", "Our DFT code, r²SCAN relaxation (8 atoms, 288 k-points, 6 steps): 34 s on 4 vCPUs (Intel Xeon Platinum 8124M).", "Our DFT code, r²SCAN single point with band energies (8 atoms, 320 k-points, bands at 286 k-points): 23 s on 4 vCPUs (AMD EPYC 9R45).", "Our DFT code, r²SCAN single point with density of states (8 atoms, 135 k-points, 1,080-point k-mesh for the density of states): 16 s on 4 vCPUs (Intel Xeon 6975P-C).", "Our DFT code, r²SCAN+SOC single point with density of states (8 atoms, 135 k-points, 1,080-point k-mesh for the density of states): 19 s on 16 vCPUs (AMD EPYC).", "Together these used 23 vCPU-minutes."]}}